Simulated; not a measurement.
{"material": "amorphous Zr₆₃Ti₃₂Ni₅", "family": "amorphous metals", "design": {"base": "Zr", "second": "Ti", "second_percent": 32, "third": "Ni", "third_percent": 5, "fourth": null, "fourth_percent": 0}, "nominal_atomic_percent": {"Ni": 5.0, "Ti": 32.0, "Zr": 63.0}, "method": "One cell of this glass, which learned potentials quenched from the melt and DFT then relaxed. One cell's values scatter about the glass's. So fast a quench leaves more disorder than a real glass has, and the composition may really crystallise or unmix. VASP then calculated the cells in r²SCAN at one k-point, without spin. A cell counts as relaxed if no force is over 0.15 eV/Å. A learned potential proposes how the ions follow a strain, and directions in which it slides are pinned. That can leave one cell's modulus a fifth too high. The moduli are Voigt's averages, an upper bound. Neighbours are counted within the mean of their solid-angle shells, and their means are over the atoms. The mean bond length averages each kind of bond's median. The formation energy is from the elements' crystals and molecules, whose runs had their own cutoff and k-meshes, with no correction.", "check_against_measurements": {"summary": "Against measurements on amorphous metals, this method's mean error, and its root-mean-square error in a change, were: density 3% high and 9% (31 cases); Young's modulus 9% low and 17% (58 cases, and 2 with no value). Over amorphous materials of all sorts, they were 1% high and 2% for 50 bond lengths, and 1% high and 13% for 53 coordination numbers. No formation energy or thermal conductivity was compared. Magnetisations were compared almost only for alloys rich in Fe, Co and Ni. The spins start parallel, so a dilute alloy can keep a moment here and really be no ferromagnet, as Co₄₅Y₅₅ did, with 0.12 T.", "properties": {"density": {"bar": "missed, with an error in a change of 9%, against a bar of 5.5% and 80% for predicting no change", "least_change_taken_as_resolved": "10%"}, "Young's modulus": {"bar": "missed, with an error in a change of 17% (20% among films), against a bar of 11% and 81% for predicting no change", "least_change_taken_as_resolved": "22%"}}}, "caution": "Some of these results are doubtful; see the notes after them.", "atoms_in_the_cell": {"Ni": 5, "Ti": 32, "Zr": 63}, "density_g_per_cm3": 6.073, "mean_coordination": 12.12, "mean_bond_length_angstrom": 3.073, "formation_energy_ev_per_atom": 0.085, "failures": ["It gave no elastic constants. They came out unstable, which this method's noise can cause."], "structure_from_the_learned_potential": {"cubic_cell_side_angstrom": 12.761, "positions_angstrom": {"Ni": [[1.873, 3.941, 5.451], [7.105, 1.69, 9.159], [4.278, 8.822, 2.625], [11.06, 11.638, 4.374], [9.342, 4.013, 3.443]], "Ti": [[4.806, 11.189, 3.854], [3.198, 10.841, 1.463], [4.757, 1.283, 3.147], [12.652, 0.937, 2.864], [0.117, 12.182, 10.282], [8.913, 11.669, 5.909], [8.222, 10.499, 0.838], [6.694, 10.391, 5.56], [11.495, 3.734, 11.058], [4.935, 10.42, 9.741], [1.423, 4.587, 10.528], [4.968, 3.928, 2.118], [8.552, 0.295, 0.258], [8.764, 5.581, 11.213], [6.676, 9.286, 2.794], [6.642, 9.043, 8.025], [0.968, 8.743, 6.762], [0.37, 5.827, 5.131], [9.209, 10.029, 8.142], [2.419, 12.612, 3.234], [7.88, 4.43, 1.419], [5.673, 12.187, 1.192], [6.782, 4.567, 9.623], [7.064, 11.903, 8.273], [10.499, 12.265, 1.967], [6.38, 2.046, 0.746], [1.428, 0.294, 7.922], [11.266, 5.929, 9.727], [1.991, 10.459, 8.881], [9.832, 2.335, 1.68], [10.904, 9.746, 6.112], [3.215, 1.121, 5.672]], "Zr": [[11.295, 12.23, 7.419], [0.233, 10.643, 2.362], [5.882, 4.832, 12.135], [3.931, 11.033, 6.61], [10.12, 8.146, 11.108], [7.788, 12.244, 3.153], [5.031, 8.139, 5.108], [7.262, 2.511, 3.595], [12.328, 8.464, 4.164], [2.843, 6.157, 6.563], [9.527, 9.63, 3.3], [10.159, 1.345, 4.49], [7.805, 10.167, 10.645], [8.153, 7.549, 0.796], [0.249, 1.824, 5.801], [10.188, 6.394, 3.692], [3.234, 12.09, 11.308], [8.394, 2.688, 11.448], [6.943, 6.159, 3.575], [3.355, 7.789, 11.256], [1.043, 9.775, 11.661], [3.073, 6.052, 3.421], [5.75, 3.023, 7.495], [10.557, 5.183, 0.724], [12.057, 3.65, 3.417], [8.356, 7.941, 5.733], [8.678, 7.012, 8.633], [6.202, 0.486, 5.751], [1.172, 7.339, 9.166], [9.375, 3.943, 8.773], [5.344, 9.695, 12.698], [0.158, 6.655, 11.962], [1.534, 1.854, 10.659], [2.289, 2.913, 3.14], [6.35, 7.477, 10.649], [0.755, 11.45, 5.403], [2.909, 5.026, 0.22], [4.315, 0.467, 8.585], [8.052, 4.533, 5.882], [4.031, 5.454, 9.448], [5.965, 6.15, 7.12], [0.314, 4.642, 7.899], [0.266, 6.095, 2.16], [6.313, 0.104, 11.096], [11.253, 8.347, 1.174], [2.701, 3.015, 7.829], [3.444, 1.663, 0.597], [4.651, 3.923, 4.971], [0.419, 3.283, 0.551], [8.811, 1.589, 7.171], [11.899, 9.595, 9.08], [11.209, 1.135, 12.238], [10.871, 10.858, 12.12], [10.846, 4.127, 6.119], [2.443, 9.177, 4.296], [2.111, 8.151, 1.218], [0.925, 12.606, 0.358], [11.846, 2.026, 8.805], [3.827, 8.353, 8.012], [11.273, 7.07, 7.053], [9.474, 0.061, 9.894], [5.133, 6.935, 1.2], [4.52, 2.712, 10.633]]}}, "structure_relaxed_by_dft": {"cubic_cell_side_angstrom": 12.745, "positions_angstrom": {"Ni": [[1.957, 3.925, 5.49], [7.152, 1.692, 9.129], [4.305, 8.688, 2.671], [11.295, 11.831, 4.477], [9.306, 3.973, 3.485]], "Ti": [[4.81, 11.24, 3.863], [3.27, 10.759, 1.523], [4.761, 1.196, 3.082], [12.569, 0.993, 2.881], [12.622, 12.126, 10.248], [8.855, 11.634, 5.666], [8.24, 10.512, 0.797], [6.606, 10.362, 5.623], [11.583, 3.609, 11.116], [4.808, 10.328, 9.772], [1.545, 4.358, 10.588], [4.945, 3.929, 2.133], [8.53, 0.37, 0.264], [8.76, 5.72, 11.17], [6.666, 9.291, 2.793], [6.625, 9.081, 8.061], [0.941, 8.582, 6.664], [0.466, 5.734, 5.181], [9.203, 10.089, 7.974], [2.36, 12.527, 3.278], [7.912, 4.389, 1.4], [5.661, 12.155, 1.083], [6.749, 4.526, 9.696], [7.13, 11.932, 8.234], [10.377, 12.247, 2.112], [6.357, 2.039, 0.724], [1.422, 0.399, 7.952], [11.177, 5.884, 9.695], [1.945, 10.494, 8.844], [9.894, 2.31, 1.759], [10.955, 9.786, 5.906], [3.215, 1.096, 5.664]], "Zr": [[11.234, 12.285, 7.29], [0.109, 10.617, 2.606], [6.016, 4.818, 12.169], [3.979, 11.069, 6.696], [10.173, 8.287, 11.012], [7.621, 12.323, 3.045], [5.076, 8.017, 5.114], [7.157, 2.573, 3.647], [12.312, 8.091, 4.074], [2.894, 6.139, 6.629], [9.541, 9.566, 3.26], [10.051, 1.401, 4.542], [7.773, 10.19, 10.575], [8.155, 7.586, 0.805], [0.249, 1.836, 5.772], [9.993, 6.322, 3.491], [3.284, 12.015, 11.25], [8.548, 2.768, 11.428], [6.842, 6.134, 3.458], [3.255, 7.896, 11.331], [1.015, 9.791, 11.554], [3.034, 6.064, 3.459], [5.763, 3.073, 7.545], [10.505, 5.132, 0.609], [12.074, 3.725, 3.396], [8.327, 7.947, 5.67], [8.672, 7.151, 8.615], [6.213, 0.553, 5.816], [1.184, 7.374, 9.157], [9.298, 4.065, 8.65], [5.388, 9.651, 12.709], [0.119, 6.618, 11.825], [1.467, 1.638, 10.675], [2.31, 2.915, 3.12], [6.27, 7.507, 10.658], [0.966, 11.418, 5.667], [2.98, 5.003, 0.178], [4.342, 0.524, 8.502], [7.972, 4.61, 5.825], [3.968, 5.528, 9.577], [5.963, 6.183, 7.307], [0.319, 4.668, 7.971], [0.353, 5.913, 1.935], [6.357, 0.18, 11.033], [11.243, 8.232, 1.181], [2.714, 3.05, 7.814], [3.437, 1.614, 0.513], [4.635, 3.951, 5.003], [0.5, 3.131, 0.598], [8.86, 1.57, 7.229], [11.902, 9.622, 8.859], [11.249, 1.018, 12.358], [10.934, 10.805, 12.356], [10.825, 4.156, 6.096], [2.453, 9.264, 4.27], [1.914, 8.235, 1.247], [1.026, 12.464, 0.478], [11.761, 2.041, 8.791], [3.785, 8.392, 7.877], [11.215, 7.095, 6.996], [9.562, 0.017, 9.919], [5.034, 6.899, 1.153], [4.411, 2.709, 10.568]]}}, "notes_on_the_results": {"known_limit": "This method's moduli of metallic glasses are probably too high for r²SCAN, because DFT's stresses are taken along the ions' moves that a learned potential proposes. "}, "run_times": ["melt and quench on the learned potential PET-MAD-S 1.6 (with VASP's single points, to correct its pressure), 6 runs (100 atoms): 7,051 to 13,099 s each on 4 vCPUs (AMD EPYC).", "r²SCAN relaxation in VASP, 6 runs (100 atoms): 3,005 to 6,101 s each on 16 vCPUs (AMD EPYC, Intel Xeon).", "r²SCAN elastic constants in VASP, 4 runs (100 atoms): 2,522 to 4,570 s each on 16 vCPUs (AMD EPYC, Intel Xeon).", "r²SCAN elastic constants in VASP, with no result: 4,918 s on 16 vCPUs (AMD EPYC)."]}